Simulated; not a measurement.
{"formula": "La2Ni4In3", "space_group": "Cmce", "property": "electric field gradients and quadrupole couplings", "method": {"name": "r²SCAN", "program": "our DFT code", "known_error": "In our tests on 74 crystals, 83 quadrupole couplings of various elements lay typically 10% from the measured ones, and within 25% four times in five, though small ones can be far off."}, "notes": ["The gradients are for atoms at rest. Vzz is the tensor's principal value of largest size. A coupling is the size of eQVzz/h, for the isotope's tabulated quadrupole moment Q (Stone, IAEA, INDC(NDS)-0833, 2021). A site's number counts its element's sites in the structure's order.", "Spin–orbit coupling is left out, which can move the gradients at and beside In. In our tests it moved some heavy elements' by next to nothing, and Bi's in Bi₂Se₃ by over half."], "caution": "Some of these results are doubtful; see the notes after them.", "values": {"sites": {"La": {"Vzz_1e21_V_per_m2": -8.62, "asymmetry": 0.54, "isotope": "139La", "quadrupole_coupling_size_MHz": 42.9, "highest_NQR_line_MHz": 8.93}, "Ni1": {"Vzz_1e21_V_per_m2": 11.4, "asymmetry": 0.14, "isotope": "61Ni", "quadrupole_coupling_size_MHz": 44.5, "highest_NQR_line_MHz": 22.3}, "Ni2": {"Vzz_1e21_V_per_m2": 2.4, "asymmetry": 0.29, "isotope": "61Ni", "quadrupole_coupling_size_MHz": 9.39, "highest_NQR_line_MHz": 4.76}, "In1": {"Vzz_1e21_V_per_m2": 10.6, "asymmetry": 0.53, "Vzz_axis": "at 75° to its shortest bond (to Ni)", "isotope": "115In", "quadrupole_coupling_size_MHz": 197, "highest_NQR_line_MHz": 32.1}, "In2": {"Vzz_1e21_V_per_m2": -11.4, "asymmetry": 0.29, "Vzz_axis": "along b (towards a neighbouring Ni)", "isotope": "115In", "quadrupole_coupling_size_MHz": 213, "highest_NQR_line_MHz": 35.3}}}, "structure": {"cell": {"a": 6.187, "b": 16.948, "c": 6.607}, "sites": [["La", "8f", 0, 0.1028, 0.4325], ["Ni", "8e", 0.25, 0.4176, 0.25], ["Ni", "8f", 0, 0.1592, 0.0015], ["In", "4a", 0, 0, 0], ["In", "8e", 0.25, 0.2589, 0.25]], "relaxed_in": "r²SCAN", "starting_structure": "a guess, made by putting other elements into a known structure and scaling its cell"}, "ground_state": {"method": "r²SCAN", "program": "our DFT code", "energy_above_hull_meV_per_atom": 65, "magnetic_order": "none"}, "notes_on_the_results": {"notes": ["By Löwdin's projections, In1's p orbital along the axis of Vzz holds 0.77 electrons, and the two across it 0.91 each on average; In2's p orbital along the axis of Vzz holds 0.88 electrons, and the two across it 0.72 each on average. These counts move charge from anions to cations, so they compare only between sites with like neighbours, and to about 0.03 electron. In our tests an imbalance of under 0.2 electron followed the gradient poorly.", "The gradient at Ni1 and Ni2 is less sure than the known error says. In our repeats of gradients over 0.3 × 10²¹ V/m² that passed our other checks, our DFT code's and VASP's sizes differed by over a quarter at 17 of 48 sites of Ni and 12 of 44 of Ir, against 4% of all others.", "At La, Ni1 and Ni2, a coarser mesh of k-points may change the gradient by up to a quarter, or by 0.04 × 10²¹ V/m² where it is small."]}, "run_times": {"this_property": ["Our DFT code, r²SCAN single point with electric field gradients, 2 runs (18 atoms): 33 s (270 k-points) and 62 s (576 k-points) on 16 vCPUs (Intel Xeon).", "Our DFT code, r²SCAN single point (18 atoms, 270 k-points): 31 s on 16 vCPUs (AMD EPYC).", "Together these used 34 vCPU-minutes."]}}